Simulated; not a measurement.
{"formula": "K2CaCeSe4", "space_group": "P2/m", "property": "Bader charges", "method": {"name": "r²SCAN+rVV10, with Bader's analysis of the density", "program": "our DFT code", "known_error": "In our tests on over 100 crystals, our DFT code's and VASP's mean charges of an element differed by 0.01 e in the median, and by about 0.3 e at most, in perchlorates, where our DFT code's match a calculation with all the electrons."}, "notes": ["Sites are numbered by element in the order of the structure's list, and are given only where an element's atoms differ by 0.05 e or more.", "A Bader charge is not an oxidation state: in a salt it's usually smaller, and in an alloy it also counts how the atoms share the space.", "Our own script averages the atoms' charges, and gives any maximum of the density on a bond between two like atoms of a non-metal or metalloid to those atoms.", "The remaining notes are on the crystal's structure and ground state.", "r²SCAN leaves the 4f electron of trivalent Ce at the Fermi level, which can make an insulator a metal. A partly filled 4f shell has several states in r²SCAN, and a calculation can end in one that is up to 0.1 eV per atom above the lowest."], "caution": "The crystal's structure or ground state is in some doubt; see the notes after the results.", "values": {"mean_charges_e": {"K": 0.8, "Ca": 1.5, "Ce": 1.87, "Se": -1.24}, "charges_of_unlike_sites_e": {"Se1": -1.27, "Se2": -1.21}, "mean_basin_volumes_Å3": {"K": 21.6, "Ca": 14.0, "Ce": 19.8, "Se": 40.0}}, "structure": {"cell": {"a": 7.332, "b": 4.297, "c": 7.902, "beta": 108.08}, "sites": [["K", "1a", 0, 0, 0], ["K", "1e", 0.5, 0.5, 0], ["Ca", "1f", 0, 0.5, 0.5], ["Ce", "1g", 0.5, 0, 0.5], ["Se", "2m", 0.249, 0, 0.7081], ["Se", "2n", 0.2724, 0.5, 0.2915]], "relaxed_in": "r²SCAN+rVV10", "starting_structure": "a calculated one from the Alexandria database"}, "ground_state": {"method": "r²SCAN+rVV10", "program": "our DFT code", "energy_above_hull_meV_per_atom": 6, "magnetic_order": "none"}, "notes_on_the_results": {"notes": ["The remaining notes are on the crystal's structure and ground state.", "At its size, the gap in r²SCAN+rVV10 is typically 20 to 40% too narrow, by our tests, and can be under half the real one.", "Its Ce comes out tetravalent, with no moment, which is doubtful in a compound without N, O, F or Cl: in our tests Ce was trivalent in all 30 such compounds that had a gap and a measured structure, though most of their formulas ask for that. So the real crystal, if it exists, may have moments on Ce, and then a narrower gap or none, whatever the method's usual error."]}, "run_times": {"this_property": ["Our DFT code, r²SCAN+rVV10 single point with Bader charges (8 atoms, 168 k-points): 66 s on 4 vCPUs (Intel Xeon)."]}}